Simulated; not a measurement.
{"material": "amorphous SiO₂/largely crystalline HfO₂ with an oxide layer of 50% Ge and 50% Lu", "family": "dipole layers between amorphous silica and largely crystalline hafnia", "design": {"dopant": "Ge", "codopant": "Lu", "share": 50}, "added_cations_1e14_per_cm2": {"Ge": 3.63, "Lu": 3.63}, "method": "Learned potentials made this structure. NEP89 quenched the two films, and PET-MAD relaxed them, and then, with every mass set to 25 u, melted the middle of the stack at 5000 K, held it at 3200 K for 4.5 ps, cooled it to 1400 K in 9 ps and then to 100 K, and relaxed it. r²SCAN at 500 eV (PAW, Γ point, dipole correction) then relaxed it for up to 12 steps, towards 0.12 eV/Å. Atoms tagged 0 stayed where the potentials put them, and those tagged 2 moved as one body. The undoped stacks' and crystalline oxides' values were calculated beforehand in the DFT code, with the same PAW files. A threshold shift is the vacuum step of a blank, which is the same stack with a layer of HfO₂, less this stack's.", "check_against_measurements": "This method missed its check: for six elements, differences between mean shifts were 0.32 V off, where 0.25 was allowed and predicting no change gives 0.44. That supports a large change's direction, and not its size. The other quantities are unchecked. No measured shift was compared for Ge. No measured shift was compared for Lu.", "limits": "There is no silicon channel, gate metal or fixed charge, and the layer was put at the interface by hand. The potentials have no explicit long-range electrostatics. PET-MAD's energies favour large dipoles more than r²SCAN's do, so it probably exaggerates differences between layers. The slab's free faces can set its gap. The melt's height is fixed by an assumed volume for each oxide, which the added thickness mostly repeats.", "note": "This is one small glass. Its step scatters from glass to glass by 0.6 to 1.2 V, depending on the layer, so only the mean of many is a prediction. A state's shares are as the DFT code divides it among the atoms, and another division would give other shares.", "zero_of_the_shifts": "The blank only adds HfO₂ to HfO₂, which should shift nothing, yet its vacuum step lies 0.26 ± 0.05 V from that of the stack with no layer, for an unknown cause. So the zero of these shifts is unsure by about that much, and those from the blank were mostly more negative than the measured ones. This layer's mean shift is negative from the blank and positive from the stack with no layer, so the calculation doesn't show which way it moves a threshold.", "threshold_shift_of_all_cells_V": {"mean": -0.124, "standard_error": 0.075, "cells": 124, "mean_from_the_stack_with_no_layer": 0.142}, "r2SCAN": {"vacuum_step_hafnia_less_silica_eV": -2.039, "slab_gap_eV": 4.143, "highest_filled_state_shares": {"Si": 0.02, "O": 0.82, "Hf": 0.0, "Ge": 0.01, "Lu": 0.14}, "lowest_empty_state_shares": {"Si": 0.0, "O": 0.39, "Hf": 0.6, "Ge": 0.0, "Lu": 0.0}, "threshold_shift_V": 0.434, "largest_force_left_eV_per_angstrom": 0.113, "dopants": {"Ge": {"effective_coordination_number": 4.1, "oxygen_bond_angstrom": 1.774, "share_of_its_oxygens_on_Si": 0.27, "share_of_its_oxygens_on_Hf": 0.6}, "Lu": {"effective_coordination_number": 5.54, "oxygen_bond_angstrom": 2.207, "share_of_its_oxygens_on_Si": 0.35, "share_of_its_oxygens_on_Hf": 0.7}}, "Si_O_Si_bridges": 41, "oxygens_on_one_Si": 14, "O_O_bonds": 0}, "structure_from_the_learned_potentials": {"cell_angstrom": [10.5, 10.5, 29.0], "elements": "Si Si O O Si O O Si O Si Si Si O O O O Si Si O O O O Si O O O O O Si O Si O O O O O Si O Si O Si O O O O O O O O O Si O Si Si Si Si O Si O O O O O Si Si O O O O O O Si O Hf O Hf O O O O O O O O O Hf O Hf Hf O O O O O O Hf Hf O Hf Hf O O O O O O Hf Hf O Hf Hf Hf O O Hf O Hf O O Hf O Hf O O Hf Hf O Hf O O O O O O Hf O O O O Hf O Hf O O O O O O Ge O Ge Ge O Ge Lu O Lu O O O O Lu O O Lu O", "tags": "0110000100011010001011010101101001010110101110000001011100011110110101012221211111212112122112121111211222211121222122222222121122211122112211111111111111111111111111", "positions_angstrom": [[4.136, 7.156, 6.232], [5.858, 9.706, 16.879], [7.6, 2.523, 10.759], [8.192, 3.64, 8.551], [0.783, 10.255, 5.884], [3.46, 0.611, 8.916], [5.888, 6.121, 8.451], [5.907, 7.287, 11.468], [10.328, 5.417, 7.829], [1.398, 2.364, 6.378], [1.23, 7.497, 5.803], [3.093, 8.97, 15.704], [6.499, 0.674, 17.008], [1.045, 3.868, 5.954], [2.558, 2.767, 9.856], [9.166, 0.664, 8.749], [3.33, 0.616, 7.309], [4.938, 7.411, 8.848], [5.807, 6.401, 12.814], [4.761, 0.127, 6.77], [6.313, 0.798, 11.962], [7.389, 9.534, 13.765], [5.347, 4.935, 7.429], [2.973, 0.85, 11.676], [4.253, 4.158, 8.338], [8.209, 9.41, 11.145], [7.31, 9.97, 6.985], [1.313, 6.342, 9.722], [8.744, 7.901, 10.718], [4.71, 5.647, 6.113], [8.693, 3.419, 10.047], [0.608, 2.029, 7.759], [0.932, 1.259, 5.249], [1.078, 0.559, 9.931], [3.703, 7.352, 7.791], [3.326, 5.018, 10.772], [5.804, 9.42, 7.054], [5.05, 2.944, 10.634], [9.888, 4.566, 12.299], [8.168, 1.87, 6.604], [0.013, 1.449, 9.134], [9.794, 10.191, 6.481], [5.77, 8.794, 12.086], [6.27, 3.3, 12.93], [2.169, 7.184, 12.04], [0.265, 6.257, 5.36], [1.03, 7.616, 7.433], [5.348, 8.243, 5.986], [2.071, 10.156, 6.903], [5.714, 8.797, 8.557], [7.937, 3.423, 6.977], [10.124, 2.684, 10.074], [8.584, 0.428, 7.228], [2.594, 1.158, 10.178], [3.842, 3.742, 9.881], [1.974, 5.849, 11.1], [6.418, 3.913, 6.8], [10.377, 4.962, 6.267], [2.784, 7.264, 5.376], [4.675, 7.24, 10.418], [9.784, 7.28, 11.804], [7.334, 7.064, 10.735], [10.006, 3.038, 12.902], [0.256, 6.779, 8.598], [6.249, 2.385, 11.604], [5.126, 9.518, 18.329], [2.973, 2.084, 6.679], [9.52, 7.646, 9.278], [0.846, 8.879, 5.033], [0.935, 4.945, 11.98], [8.918, 4.305, 6.022], [7.047, 9.877, 12.238], [3.605, 0.349, 23.903], [10.225, 7.347, 22.439], [6.091, 2.097, 22.139], [3.78, 5.552, 19.774], [6.089, 5.596, 22.146], [10.173, 0.422, 20.056], [4.441, 2.324, 18.147], [7.171, 2.627, 18.909], [1.601, 1.968, 18.218], [6.871, 8.551, 16.474], [0.84, 9.095, 22.147], [7.888, 7.526, 18.939], [0.837, 5.598, 22.152], [0.841, 7.317, 18.254], [8.599, 2.409, 15.338], [2.312, 2.098, 23.531], [3.814, 8.984, 19.835], [8.853, 3.846, 23.908], [8.814, 2.102, 21.944], [1.681, 6.176, 16.918], [9.55, 2.659, 17.906], [3.567, 2.104, 21.947], [9.388, 7.166, 16.134], [10.224, 3.847, 22.436], [8.842, 5.686, 19.78], [10.274, 5.636, 18.44], [7.605, 6.653, 16.958], [5.952, 1.062, 18.912], [6.09, 9.096, 22.144], [2.313, 10.35, 19.701], [4.656, 3.853, 20.391], [3.565, 9.095, 21.95], [3.603, 3.846, 23.906], [8.811, 5.596, 21.951], [2.311, 5.596, 23.536], [8.93, 2.063, 19.742], [3.462, 7.424, 15.297], [8.86, 9.077, 19.768], [2.311, 9.095, 23.534], [7.813, 3.292, 16.937], [8.854, 0.35, 23.898], [8.852, 7.347, 23.909], [7.56, 9.095, 23.532], [6.362, 6.329, 15.369], [10.228, 0.347, 22.431], [6.412, 3.846, 23.957], [3.562, 5.596, 21.949], [7.562, 2.098, 23.528], [3.602, 7.346, 23.904], [4.978, 0.348, 22.433], [6.414, 0.349, 23.957], [1.162, 3.845, 23.963], [1.106, 0.114, 18.278], [7.56, 5.596, 23.534], [2.885, 3.961, 16.363], [2.424, 5.69, 15.134], [1.165, 0.348, 23.957], [1.162, 7.349, 23.967], [6.412, 7.347, 23.96], [10.204, 9.066, 18.22], [5.847, 3.639, 16.052], [8.419, 4.93, 15.976], [4.974, 3.846, 22.432], [8.814, 9.093, 21.949], [9.68, 3.851, 20.34], [4.849, 7.315, 20.342], [0.84, 2.099, 22.144], [4.975, 7.345, 22.433], [7.634, 0.192, 19.699], [5.779, 4.772, 14.134], [10.07, 7.383, 20.309], [7.62, 5.06, 18.303], [0.754, 6.747, 14.257], [4.674, 9.568, 15.765], [4.715, 0.424, 20.362], [2.237, 4.318, 19.38], [9.757, 5.825, 15.039], [2.194, 9.206, 17.077], [0.662, 7.811, 12.762], [4.445, 3.798, 17.139], [4.67, 5.308, 17.997], [10.135, 2.744, 14.636], [3.063, 2.34, 19.852], [2.471, 7.427, 19.384], [0.997, 3.955, 17.644], [3.879, 4.866, 14.093], [0.374, 9.464, 12.844], [8.983, 4.72, 10.964], [0.867, 1.613, 14.904], [5.9, 8.168, 14.369], [9.082, 5.39, 13.47], [2.578, 9.728, 14.443], [1.631, 0.507, 13.246], [0.401, 4.379, 15.323]]}, "structure_after_r2SCAN": {"cell_angstrom": [10.5, 10.5, 29.0], "elements": "Si Si O O Si O O Si O Si Si Si O O O O Si Si O O O O Si O O O O O Si O Si O O O O O Si O Si O Si O O O O O O O O O Si O Si Si Si Si O Si O O O O O Si Si O O O O O O Si O Hf O Hf O O O O O O O O O Hf O Hf Hf O O O O O O Hf Hf O Hf Hf O O O O O O Hf Hf O Hf Hf Hf O O Hf O Hf O O Hf O Hf O O Hf Hf O Hf O O O O O O Hf O O O O Hf O Hf O O O O O O Ge O Ge Ge O Ge Lu O Lu O O O O Lu O O Lu O", "tags": "0110000100011010001011010101101001010110101110000001011100011110110101012221211111212112122112121111211222211121222122222222121122211122112211111111111111111111111111", "positions_angstrom": [[4.136, 7.156, 6.232], [6.035, 9.926, 16.878], [7.628, 2.602, 10.797], [8.192, 3.64, 8.551], [0.783, 10.255, 5.884], [3.46, 0.611, 8.916], [5.888, 6.121, 8.451], [5.962, 7.356, 11.461], [10.328, 5.417, 7.829], [1.398, 2.364, 6.378], [1.23, 7.497, 5.803], [3.276, 9.2, 15.722], [6.728, 0.869, 17.026], [1.045, 3.868, 5.954], [2.577, 2.785, 9.866], [9.166, 0.664, 8.749], [3.33, 0.616, 7.309], [4.938, 7.411, 8.848], [5.906, 6.492, 12.822], [4.761, 0.127, 6.77], [6.32, 0.865, 11.944], [7.435, 9.662, 13.748], [5.347, 4.935, 7.429], [3.05, 0.87, 11.648], [4.253, 4.158, 8.338], [8.254, 9.482, 11.134], [7.31, 9.97, 6.985], [1.325, 6.346, 9.706], [8.789, 7.971, 10.712], [4.71, 5.647, 6.113], [8.718, 3.469, 10.051], [0.608, 2.029, 7.759], [0.932, 1.259, 5.249], [1.082, 0.592, 9.951], [3.703, 7.352, 7.791], [3.345, 5.051, 10.763], [5.804, 9.42, 7.054], [5.072, 3.01, 10.656], [9.933, 4.66, 12.322], [8.168, 1.87, 6.604], [0.008, 1.461, 9.136], [9.794, 10.191, 6.481], [5.824, 8.866, 12.065], [6.306, 3.368, 12.959], [2.233, 7.259, 11.976], [0.265, 6.257, 5.36], [1.03, 7.616, 7.433], [5.348, 8.243, 5.986], [2.071, 10.156, 6.903], [5.714, 8.797, 8.557], [7.937, 3.423, 6.977], [10.133, 2.71, 10.069], [8.584, 0.428, 7.228], [2.607, 1.176, 10.169], [3.854, 3.767, 9.885], [2.008, 5.899, 11.082], [6.418, 3.913, 6.8], [10.377, 4.962, 6.267], [2.784, 7.264, 5.376], [4.718, 7.262, 10.43], [9.842, 7.381, 11.804], [7.386, 7.13, 10.729], [10.065, 3.151, 12.963], [0.256, 6.779, 8.598], [6.271, 2.459, 11.624], [5.321, 9.756, 18.343], [2.973, 2.084, 6.679], [9.545, 7.674, 9.274], [0.846, 8.879, 5.033], [0.98, 5.025, 11.996], [8.918, 4.305, 6.022], [7.086, 9.963, 12.216], [3.857, 0.63, 23.953], [10.477, 7.628, 22.489], [6.343, 2.378, 22.189], [4.04, 5.818, 19.809], [6.34, 5.877, 22.196], [10.42, 0.687, 20.109], [4.683, 2.567, 18.194], [7.392, 2.854, 18.972], [1.82, 2.242, 18.298], [6.979, 8.712, 16.483], [1.092, 9.376, 22.197], [8.162, 7.795, 18.945], [1.089, 5.879, 22.202], [1.09, 7.588, 18.285], [8.801, 2.586, 15.444], [2.564, 2.379, 23.581], [4.054, 9.242, 19.879], [9.105, 4.127, 23.958], [9.066, 2.383, 21.993], [1.878, 6.434, 16.935], [9.773, 2.916, 17.98], [3.819, 2.385, 21.997], [9.571, 7.369, 16.122], [10.476, 4.128, 22.486], [9.081, 5.951, 19.818], [10.52, 5.913, 18.498], [7.804, 6.874, 16.977], [6.197, 1.271, 18.929], [6.342, 9.377, 22.194], [2.566, 10.613, 19.713], [4.917, 4.135, 20.439], [3.817, 9.376, 22.0], [3.855, 4.128, 23.955], [9.063, 5.877, 22.001], [2.563, 5.877, 23.586], [9.164, 2.323, 19.798], [3.668, 7.647, 15.316], [9.118, 9.332, 19.802], [2.562, 9.376, 23.584], [8.019, 3.51, 17.013], [9.105, 0.63, 23.948], [9.104, 7.628, 23.959], [7.812, 9.376, 23.582], [6.584, 6.469, 15.361], [10.48, 0.628, 22.48], [6.664, 4.127, 24.007], [3.814, 5.877, 21.999], [7.814, 2.379, 23.578], [3.854, 7.627, 23.954], [5.23, 0.628, 22.483], [6.666, 0.63, 24.007], [1.414, 4.126, 24.013], [1.342, 0.382, 18.309], [7.812, 5.876, 23.584], [3.08, 4.198, 16.438], [2.604, 5.9, 15.166], [1.417, 0.629, 24.007], [1.414, 7.63, 24.017], [6.664, 7.628, 24.01], [10.454, 9.331, 18.26], [6.055, 3.83, 16.094], [8.636, 5.126, 16.053], [5.226, 4.128, 22.482], [9.066, 9.374, 21.999], [9.923, 4.121, 20.391], [5.103, 7.589, 20.39], [1.092, 2.38, 22.194], [5.226, 7.626, 22.483], [7.883, 0.443, 19.74], [5.96, 4.896, 14.148], [10.312, 7.66, 20.365], [7.844, 5.309, 18.372], [0.911, 6.878, 14.238], [4.834, 9.828, 15.78], [4.977, 0.678, 20.405], [2.5, 4.596, 19.416], [9.923, 5.992, 15.05], [2.404, 9.436, 17.108], [0.751, 7.904, 12.723], [4.66, 4.034, 17.175], [4.899, 5.554, 18.018], [10.313, 2.921, 14.696], [3.315, 2.609, 19.893], [2.725, 7.686, 19.413], [1.207, 4.216, 17.714], [4.066, 5.043, 14.179], [0.481, 9.555, 12.866], [9.027, 4.769, 10.981], [1.057, 1.797, 14.933], [5.975, 8.27, 14.389], [9.182, 5.518, 13.508], [2.71, 9.908, 14.456], [1.708, 0.644, 13.236], [0.584, 4.559, 15.358]]}, "run_times": ["melt and quench of 2 cells with the learned potential PET-MAD, 64 runs (166 atoms): 2,081 to 5,269 s each on 4 vCPUs (AMD EPYC, Intel Xeon).", "r²SCAN relaxation, 128 runs (166 atoms): 111 to 739 s each on 16 vCPUs (AMD EPYC, Intel Xeon).", "HSE06 single point, 4 runs (166 atoms): 415 to 2,049 s each on 16 vCPUs (AMD EPYC, Intel Xeon)."]}